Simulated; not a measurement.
{"formula": "Ba2YAmO6", "space_group": "Fm-3m", "property": "altermagnetism and spin splitting", "method": {"name": "r²SCAN", "program": "dft", "known_error": "Its classing of a given order agreed with a second analysis for all 137 antiferromagnets in our tests, so it is as sure as the calculated order and structure."}, "notes": ["In the calculated order, spins are opposed in half of the Am–Am pairs at 6.13 Å and in all at 8.67 Å. The real crystal's pattern can be another.", "The values leave out spin–orbit coupling.", "The remaining notes are on the crystal's structure and ground state.", "Nearly all the compounds of Am from which the hull is built are copies of like elements' compounds, so a missing competing phase is likelier than usual.", "A partly filled 5f shell has several states in r²SCAN, and a calculation can end in one that is up to 0.1 eV per atom above the lowest, with another gap and another ranking of the magnetic orders. In our tests against measurement, r²SCAN bound trivalent americium too weakly, by about 0.8 eV for each Am atom, and tetravalent by 0.4. So it can make americium divalent where it really isn't.", "The moments on americium are the spins alone, without the orbital moment, which opposes the spin and is usually as large or larger. The real moments on americium, and their order, may be quite different, or they may vanish.", "r²SCAN puts the filled 5f levels of americium too high and the empty ones too low, so the real gap may be much wider than r²SCAN's, as it was by 1.5 to 2 eV in our tests of three dioxides.", "With spin–orbit coupling a gap in r²SCAN is usually too narrow, so it needn't be nearer the real one than the gap without.", "r²SCAN can choose the wrong magnetic order, or give one to a crystal that really has none."], "structure": {"cell": {"a": 8.674}, "sites": [["Ba", "8c", 0.25, 0.25, 0.25], ["Y", "4a", 0, 0, 0], ["Am", "4b", 0.5, 0.5, 0.5], ["O", "24e", 0.256, 0, 0]], "relaxed_in": "r²SCAN", "starting_structure": "a guess, made by putting other elements into another crystal's structure, with its cell estimated from like compounds, by learned potentials and a fit to DFT's volumes"}, "values": {"is_altermagnet": false, "largest_spin_moment_within_a_sphere_μB": 3.93}, "ground_state": {"method": "r²SCAN", "program": "dft", "energy_above_hull_meV_per_atom": 15, "magnetic_order": "antiferromagnetic"}, "notes_on_the_results": {"notes": ["It isn't an altermagnet, since a translation takes one spin's atoms to the other's, which makes the two spins' bands the same at every k-point. None of the orders that were searched is one.", "The remaining notes are on the crystal's structure and ground state.", "The crystal lies 15 meV per atom above another structure of this formula, one built by analogy with a form of Ba₂YUO₆, in space group I4/m."]}}